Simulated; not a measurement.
{"formula": "Sc4PdGa3", "space_group": "Pmm2", "property": "optical response and colour of a metal", "method": {"name": "r²SCAN", "program": "dft", "known_error": "In our tests on 21 metals, its reflectance near 633 nm missed the measured one by 4 percentage points in the median, but by 19 to 28 in copper, TiN and AuAl₂, and in an earlier test by 38 in VN."}, "notes": ["The spectrum is that of independent particles, without local fields or spin–orbit coupling. The free electrons' damping isn't calculated, but taken as 0.1 eV. The transitions between bands are smeared by 0.1 eV, and their lifetimes, which would smooth peaks and dips, are left out.", "A reflectance is a flat surface's at normal incidence, and the colour is that of its mirror reflection in daylight. They and ε are means over polarisations. The film is free-standing and has that mean ε, and the sunlight is AM1.5G. The sphere is far smaller than the wavelength, and a value for a range is a mean over photon energy.", "The lowest plasmon is taken as the first energy at which ε₁ rises through zero with an ε₂ under 2, or under 5 if that zero is sharp. The strongest peak of energy loss can lie far higher. Over 8 eV ε₁ often grazes zero, so the plasmon can be many eV wide, and another zero could have counted. Its energy hasn't been tested against measurement."], "values": {"unscreened_plasma_energy_of_free_electrons_eV": 3.02, "least_unscreened_plasma_energy_over_polarisations_eV": 1.76, "polarisation_of_plasmon_and_onset": "along a", "lowest_plasmon_eV": 13.73, "interband_onset_eV": null, "reflectance_percent": {"450 nm": 42, "550 nm": 47, "633 nm": 56, "650 nm": 57}, "permittivity_at_633_nm": {"ε1": -4.0, "ε2": 14}, "interband_ε2": {"0.5 eV": 80, "0.75 eV": 46, "1 eV": 38, "1.25 eV": 29, "1.5 eV": 21, "2 eV": 14, "3 eV": 9.7, "5 eV": 9.3}, "plasmonic_quality_−ε1/ε2_at_633_nm": 0.28, "colour_CIELAB": {"L*": 75, "a*": 3, "b*": 6, "C*": 7}, "sunlight_absorbed_by_an_opaque_piece_percent": 43, "daylight_through_a_10_nm_film_percent": 34, "width_of_hyperbolic_range_eV": 0.0, "absorption_of_a_small_sphere_in_water_um2_per_um3": {"400 to 700 nm": 21, "700 to 1350 nm": 5.7}, "mean_interband_ε2_from_800_to_2500_nm": 39}, "structure": {"cell": {"a": 3.513, "b": 4.195, "c": 10.48}, "sites": [["Sc", "1a", 0, 0, 0], ["Sc", "1b", 0, 0.5, 0.3056], ["Sc", "1c", 0.5, 0, 0.5166], ["Sc", "1d", 0.5, 0.5, 0.7975], ["Pd", "1a", 0, 0, 0.7346], ["Ga", "1b", 0, 0.5, 0.5722], ["Ga", "1c", 0.5, 0, 0.2312], ["Ga", "1d", 0.5, 0.5, 0.0774]], "relaxed_in": "r²SCAN", "starting_structure": "a calculated one from the Alexandria database"}, "ground_state": {"method": "r²SCAN", "program": "dft", "energy_above_hull_meV_per_atom": 22, "magnetic_order": "none"}, "notes_on_the_results": {"notes": ["The free electrons' plasma energy is 3.02 eV (4.3 along a, 2.4 along b and 1.8 along c). The plasmon is given for light polarised along a, where the crystal conducts best. That polarisation's ε₁ first rises through zero at 3.40 eV, but with an ε₂ of 7.7 that is too damped to count as a plasmon. The lowest zero that is sharp, or has little loss, is the plasmon at 13.73 eV.", "For light polarised along a, the ε₂ of the transitions between bands is already over 1 at 0.3 eV, the lowest energy that is looked at, so no onset is given. A clear window, in which it stays under 1 just above the plasmon, is looked for only where the plasmon lies under 5 eV.", "At 633 nm, by axis, ε is −5.5 + 11i along a, 0.33 + 17i along b and −6.9 + 15i along c. Depending on the polarisation, it reflects 56% along a, 51% along b and 60% along c, a contrast of 9 points.", "The absorption of a small sphere of it in water has no strong, clear peak between 0.5 and 5 eV, but rises to 50 μm² per μm³ by 5 eV. The sphere's plasmon needs ε₁ near −3.5 and a small ε₂.", "From 2.36 eV to 3.39 eV, ε₁ is negative for one polarisation and positive for another, and that is the widest of several such stretches. But to count as hyperbolic it has to be larger in size than ε₂ in both, and no such range is 0.05 eV wide. Within that stretch it comes nearest at 2.70 eV, where ε is −2.2 + 9.8i along a, 2.7 + 12i along b and 0.66 + 9.0i along c."]}, "run_times": {"this_property": ["r²SCAN single point with independent-particle optics (8 atoms, 378 k-points, 189-point k-mesh for the optics, 123 bands, k·p interpolation between the k-points): 1.9 min on 4 vCPUs (Intel Xeon)."]}}